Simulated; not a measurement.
{"formula": "CsHoZnTe3", "space_group": "Cmcm", "property": "point defect", "of": {"defect": "Li on Zn's site"}, "method": {"name": "HSE06 supercell at one k-point, with the atoms held where r²SCAN+rVV10 left them after a search in PBEsol, and corrected for its size", "program": "VASP 6.6.1, with our DFT code for the band gap and the permittivities, and pydefect 0.10.1 for the correction"}, "notes": ["Charges from +1 to −1 were calculated, in a supercell of 48 atoms whose images lie 10.6 Å apart. There, at one mean-value k-point, away from Γ, VASP relaxed ten defect structures with PBEsol, and then, with r²SCAN+rVV10, the best at each charge that the defect held. A relaxation stops, often at its first step in the second functional, once it is predicted to gain under 4 meV more in the first or 8 meV in the second, and that gain is counted. One that runs out of steps may have up to 50 meV left. The size correction (after Kumagai and Oba) uses a static permittivity of 7.1 to 13.7 by axis.", "Only the nearest neighbours are listed, so longer bonds may be left out.", "A shallow level's depth isn't the hybrid's own, since the model takes its mass and permittivity from the study in r²SCAN.", "The remaining notes are on the crystal's structure and ground state.", "Ho is calculated as trivalent, with its 4f electrons held in the core, so their moment and levels are left out. Its PAW file is pslibrary's, regenerated with an added f projector that was set by agreement with VASP.", "The gap in r²SCAN+rVV10 is typically 20 to 30% too narrow, by our tests.", "With spin–orbit coupling a gap in r²SCAN+rVV10 is usually too narrow, so it needn't be nearer the real one than the gap without.", "The ground state's values with spin–orbit coupling are our DFT code's without it, plus the changes that VASP finds in r²SCAN, since our DFT code can't add it with our PAW files that hold 4f electrons in the core."], "caution": "Some of these results are doubtful; see the notes after them.", "structure": {"cell": {"a": 4.364, "b": 16.744, "c": 11.568}, "sites": [["Cs", "4c", 0, 0.2554, 0.25], ["Ho", "4a", 0, 0, 0], ["Zn", "4c", 0, 0.5402, 0.25], ["Te", "4c", 0, 0.9419, 0.25], ["Te", "8f", 0, 0.3775, 0.5562]], "relaxed_in": "r²SCAN+rVV10", "starting_structure": "a measured one from the Crystallography Open Database"}, "values": {"host_band_gap_eV": 2.07, "stable_charges": [0, -1], "transition_levels": [{"charges": "0/-1", "above_valence_band_eV": 0.04, "below_conduction_band_eV": 2.03, "kind": "shallow acceptor"}]}, "ground_state": {"method": "r²SCAN+rVV10", "program": "our DFT code", "energy_above_hull_meV_per_atom": 0, "magnetic_order_without_4f_moments": "none"}, "notes_on_the_results": {"notes": ["VASP then ran HSE06 on two of the defect's structures and on the perfect cell, with the atoms held. Those are the states that were stable in r²SCAN or might become so, and the hybrid hasn't tested any other charge. The valence-band top is the perfect cell's highest level, moved by r²SCAN's step from its k-point to the true top, and the gap of 2.1 eV is HSE06's by our DFT code. These values leave out spin–orbit coupling, which narrows the ground state's gap by 0.23 eV. The 4f electrons of Ho are held in the core, so any band edge, level or trapping that they would bring is left out.", "As the Fermi level rises through the gap, the defect's charge goes from 0 to −1. (0/−1) is shallow: no deeper state of its hole was found, and a hydrogen-like model with a calculated band mass of 0.4 free-electron masses binds it by roughly 0.045 eV. No positive state was found to be stable in the gap.", "Counting from the valence-band top, the study from r²SCAN+rVV10's energies, in the same gap, has (0/−1) shallow, about 0.045 eV from the valence-band top by a hydrogen-like model.", "At a charge of −1, it has 4 Te at 2.72 to 2.81 Å, where Zn had 4 Te at 2.63 to 2.73 Å.", "In HSE06 some of the charge is in a band at a charge of 0, so that state is left out.", "These further numbers aren't settled. A state at a charge of 0 isn't counted, since some of the charge is in a band. If it is counted, then by HSE06's own states, at 0 and −1, (0/−1) lies 0.09 eV above the valence-band top. The energy of so spread a hole depends on the cell. At its one k-point, the perfect crystal's highest filled level lies 0.15 eV below the valence-band top, and the hole gains up to 0.08 eV by exchange with itself.", "The remaining notes are on the crystal's structure and ground state.", "The ground state's band edges weren't searched for again with spin–orbit coupling, so its gap with that may be too wide."], "on_the_method": {"known_error": "Only two deep acceptors' levels were checked, which were 0.06 and 0.13 eV deeper than measured."}}, "run_times": {"this_property": ["Our DFT code, r²SCAN single point, 2 runs (12 atoms): 16 s (24 k-points) and 21 s (120 k-points) on 4 vCPUs (AMD EPYC).", "Our DFT code, r²SCAN single point with band energies (12 atoms, 24 k-points, bands at 49 k-points): 11 s on 16 vCPUs (Intel Xeon).", "Our DFT code, r²SCAN single point with band energies (12 atoms, 24 k-points, bands at 8 k-points): 17 s on 4 vCPUs (AMD EPYC).", "Our DFT code, HSE06 single point with band energies (12 atoms, 24 k-points, bands at 1 k-point): 3.4 min on 16 vCPUs (AMD EPYC).", "Our DFT code, r²SCAN single point with band energies (12 atoms, 81 k-points, bands at 4 k-points): 23 s on 4 vCPUs (AMD EPYC).", "Our DFT code, r²SCAN DFPT Γ-point phonons, permittivity and Born charges with their ground state (12 atoms, 48 k-points, 768-point k-mesh for the field's response in a reduced basis): 18 min on 16 vCPUs (AMD EPYC).", "pydefect, finite-size charge corrections, 13 runs: 2 to 4 s each on 4 vCPUs, summing to 29 s.", "Its runs, timed or not, include those on the perfect crystal, and the semilocal search for the defect's structures."]}}